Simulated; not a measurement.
{"formula": "ZrAgAu2", "space_group": "Pmmn", "property": "orbital make-up of the electronic states", "method": {"name": "r²SCAN, with Löwdin's projections of the states", "program": "our DFT code", "known_error": "In our tests on 61 crystals, our DFT code and VASP agreed within 0.05 eV on a centre and 1 point on a share nine times in ten, but another choice of orbitals often changes a share by 10 to 60% of itself, and typically moves a centre by 0.1 eV, or by 0.3 for an early metal's d and 0.7 for a metal's p."}, "notes": ["Our DFT code projects the states on free atoms' orbitals, made orthogonal by Löwdin's method, and our own script averages over energy, so counts and shares are approximate.", "A shell's centre is the mean energy of the middle 80% of its filled states, over all its element's atoms, and its marks are the means around their 10% and 90% points. Its count includes its share of the bonds, so a formally empty shell has one too.", "Energies are from the Fermi level, and states are counted down to −12 eV, or −17 for Zr 4d. A shell may have gaps between its marks, so its centre is a mean and needn't be a level. Weight in a distant band can pull a mark far out, and the centre too.", "Densities of states are of both spins, and are converged to about 5%, except beside narrow peaks and in dips. Those at the Fermi level are averaged over about 0.1 eV, so beside a steep edge they take in its tail.", "The rest of the states lies in shells that aren't named, such as most elements' outer s, or in no orbital, as between the atoms. Most metals' empty p shells aren't projected on, so their neighbours' counts and shares take in part of that weight.", "These states are calculated without spin–orbit coupling, which would split Au 5d."], "values": {"filled_shells": {"Zr 4d": {"electrons_per_atom": 3.2, "centre_eV": -2.73, "lower_mark_eV": -6.4, "upper_mark_eV": -0.3}, "Ag 4d": {"electrons_per_atom": 9.8, "centre_eV": -5.06, "lower_mark_eV": -6.5, "upper_mark_eV": -3.5}, "Au 5d": {"electrons_per_atom": 9.6, "centre_eV": -5.03, "lower_mark_eV": -6.5, "upper_mark_eV": -3.5}}, "states_at_the_fermi_level_per_eV_per_atom": 0.51, "mean_states_per_eV_per_atom_in_ranges_from_the_fermi_level": {"−1.5 to 0 eV": 0.43, "−0.3 to 0 eV": 0.48, "0 to 0.3 eV": 0.49, "0 to 1.5 eV": 0.48}, "shares_at_the_fermi_level_percent": {"Zr 4d": 61, "Au 5d": 10, "Ag 4d": 2, "the rest": 27}, "states_at_the_fermi_level_per_eV_per_atom_of_its_element": {"Zr 4d": 1.25, "Ag 4d": 0.048, "Au 5d": 0.1}}, "structure": {"origin_choice": 2, "cell": {"a": 4.808, "b": 6.3, "c": 4.829}, "sites": [["Zr", "2a", 0.25, 0.25, 0.182], ["Ag", "2b", 0.25, 0.75, 0.1877], ["Au", "4e", 0.25, 0.5049, 0.6856]], "relaxed_in": "r²SCAN", "starting_structure": "a calculated one from the Alexandria database"}, "ground_state": {"method": "r²SCAN", "program": "our DFT code", "energy_above_hull_meV_per_atom": 37, "magnetic_order": "none"}, "notes_on_the_results": {"notes": ["Within 1.5 eV of the Fermi level the density of states, per eV and atom and averaged over about 0.1 eV, is highest (0.73) at the upper end of that range. Within 1.5 eV of the Fermi level it is lowest (0.29) at +0.80 eV."]}, "run_times": {"this_property": ["Our DFT code, r²SCAN single point with density of states (8 atoms, 384 k-points, 2,156-point k-mesh for the density of states): 25 s on 16 vCPUs (AMD EPYC)."]}}